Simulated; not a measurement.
{"formula": "HgCd3Te4", "space_group": "I-42m", "property": "quasiparticle band gap", "method": {"name": "G₀W₀ from r²SCAN, without phonons or spin–orbit coupling, but for the values that name the coupling", "program": "our DFT code", "known_error": "In our tests on 16 semiconductors with heavy atoms, none an oxide, G₀W₀ from r²SCAN missed the measured band gap by 0.2 eV on average without spin–orbit coupling, and by 0.13 with it."}, "notes": ["For the gap with spin–orbit coupling, each band edge is moved as the coupling moves it in r²SCAN.", "Our DFT code gives the quasiparticle levels, and our own scripts extrapolate them in plane waves and k-points and interpolate them onto a denser mesh of k-points."], "structure": {"cell": {"a": 6.518, "c": 13.042}, "sites": [["Hg", "2a", 0, 0, 0], ["Cd", "2b", 0, 0, 0.5], ["Cd", "4d", 0, 0.5, 0.25], ["Te", "8i", 0.2494, 0.2494, 0.3747]], "relaxed_in": "r²SCAN+rVV10", "starting_structure": "a calculated one from the Alexandria database"}, "values": {"band_gap_eV": 1.27, "gap_type": "direct", "valence_top_at": "Γ", "conduction_bottom_at": "Γ", "least_direct_gap_eV": 1.27, "numerical_error_eV": 0.07, "quasiparticle_weight_at_valence_top": 0.76, "quasiparticle_weight_at_conduction_bottom": 0.78, "gap_between_the_same_states_in_r²SCAN_eV": 0.78, "gap_between_the_same_states_with_bare_exchange_eV": 5.7, "band_gap_with_spin_orbit_eV": 1.02, "least_direct_gap_with_spin_orbit_eV": 1.02}, "measured": ["Measured on Cd0.75Hg0.25Te (alloy, F-43m): optical gap 1.03 eV (film, electrodeposited, annealed at 300 C, optical absorption).", "Measured on Cd0.75Hg0.25Te (alloy, F-43m): optical gap 1.15 eV (film, electrodeposited as x = 0.72, annealed at 300 C with Hg loss, optical absorption)."], "ground_state": {"method": "r²SCAN+rVV10", "program": "our DFT code", "energy_above_hull_meV_per_atom": 3, "band_gap_eV": 0.74, "band_gap_with_spin_orbit_eV": 0.49, "magnetic_order": "none"}, "repeats": [{"of": "G₀W₀", "report": ["VASP repeated G₀W₀ from r²SCAN on the ground state's structure, with its own PAW files, on 4 k-points. VASP also repeated the runs that extrapolate the basis, up to a cutoff of 165 eV in the screening, on a coarse mesh. The corrections for finer meshes and higher cutoffs are our DFT code's.", "Band gap by G₀W₀: 1.30 eV with VASP's runs in place of those of our DFT code, against 1.27 from our DFT code alone.", "G₀W₀ was repeated only on a coarser k-mesh and with the smaller bases, with no estimate of the repeat's own error. The corrections for finer meshes and for the largest basis are our DFT code's in both results, and are unchecked."]}, {"of": "G₀W₀ with spin–orbit coupling", "report": ["VASP repeated G₀W₀ from r²SCAN on the ground state's structure, with its own PAW files, on 4 k-points. VASP also repeated the runs that extrapolate the basis, up to a cutoff of 165 eV in the screening, on a coarse mesh. The corrections for finer meshes and higher cutoffs are our DFT code's. So is the effect of spin–orbit coupling.", "Band gap in G₀W₀, with spin–orbit coupling: 1.04 eV with VASP's runs in place of those of our DFT code, against 1.02 from our DFT code alone.", "G₀W₀ was repeated only on a coarser k-mesh and with the smaller bases, with no estimate of the repeat's own error. The corrections for finer meshes and for the largest basis are our DFT code's in both results, and are unchecked."]}], "notes_on_the_results": {"notes": ["G₀W₀ starts from r²SCAN without rVV10, whose gap on this structure is 0.78 eV.", "On 75 k-points, with the screening and the empty bands cut off at 100 eV, G₀W₀'s gap is an unconverged 1.17 eV. Extrapolating the mesh, from 27 and 75 points, changes that by +0.06 eV. Extrapolating the basis, by runs with harder PAW files and cutoffs of up to 260 eV on a coarser mesh, and by a remainder that is fitted to higher cutoffs in small cells, changes it by +0.04 eV. The numerical error is about ±0.07 eV, mostly from the k-mesh."]}, "run_times": {"this_property": ["Our DFT code, G₀W₀@r²SCAN quasiparticle energies with their ground state, 3 runs (8 atoms): from 18 s (3×3×3 k-mesh, 701 bands, 100 eV screening cutoff) to 3.0 min (4 k-points, 2,709 bands, 260 eV screening cutoff) on 16 vCPUs (AMD EPYC), summing to 6.0 min.", "Our DFT code, G₀W₀@r²SCAN quasiparticle energies with their ground state, 3 runs (8 atoms, 4 k-points): from 23 s (701 bands, 100 eV screening cutoff) to 87 s (1,405 bands, 165 eV screening cutoff) on 4 vCPUs (Intel Xeon), summing to 2.5 min.", "Our DFT code, r²SCAN+rVV10 single point with band energies (8 atoms, 75 k-points, bands at 15 k-points): 18 s on 4 vCPUs (Intel Xeon).", "Our DFT code, r²SCAN single point, 2 runs (8 atoms): 5 s (32 k-points) and 15 s (147 k-points) on 4 vCPUs (Intel Xeon 6975P-C).", "Our DFT code, r²SCAN single point with band energies, 2 runs (8 atoms, 75 k-points): 20 s (bands at 3 k-points) and 22 s (bands at 61 k-points) on 4 vCPUs (AMD EPYC).", "Our DFT code, r²SCAN+SOC single point with band energies (8 atoms, 75 k-points, with a search for the band edges over many further k-points): 15 s on 16 vCPUs (AMD EPYC).", "Together these used 1.9 vCPU-hours."]}}